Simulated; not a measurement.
{"formula": "BaLaAgSe3", "space_group": "Cmcm", "property": "electronic permittivity and Born charges", "method": {"name": "HSE06 perturbation theory, with the ions held, on the structure from r²SCAN+rVV10", "program": "dft", "known_error": "In our tests of HSE06 on 19 crystals without moments, the electronic permittivity was typically 2% from the measured one, and at worst 35% too low."}, "notes": ["The indices and the reflectance, at normal incidence, hold well below the gap and above the vibrations, and the polarisability is by Clausius and Mossotti's relation. A single permittivity is a mean over directions, and the single index and the reflectance follow from the mean electronic permittivity. The principal indices are listed lowest first, and the birefringence is their spread.", "Tensors have x along a and y in the plane of a and b, and a Born tensor is that of the atom at its site's listed position, with a row for each direction of the field. An element's sites are numbered in the structure's order.", "The structure's stability wasn't tested in HSE06.", "The remaining notes are on the crystal's structure and ground state.", "r²SCAN+rVV10 puts Cu's and Ag's filled d levels too high, so such a compound's gap is typically 0.6 to 1.1 eV too narrow, and can close."], "caution": "Some of these results are doubtful; see the notes after them.", "values": {"electronic_permittivity": 6.2, "refractive_index": 2.49, "principal_refractive_indices": [2.413, 2.511, 2.545], "birefringence": 0.132, "reflectance_below_the_gap": 0.182, "electronic_polarisability_Å3_per_formula_unit": 26.0, "electronic_permittivity_tensor": [[6.48, 0, 0], [0, 5.82, 0], [0, 0, 6.3]], "born_charges_e": [{"site": "Ag", "mean": 0.62, "tensor": [[0.69, 0, 0], [0, 0.61, 0], [0, 0, 0.57]]}, {"site": "Ba", "mean": 2.93, "tensor": [[2.76, 0, 0], [0, 3.39, 0], [0, 0, 2.63]]}, {"site": "La", "mean": 3.84, "tensor": [[4.48, 0, 0], [0, 2.65, -0.16], [0, -0.23, 4.38]]}, {"site": "Se1", "mean": -2.47, "tensor": [[-2.27, 0, 0], [0, -2.1, 0], [0, 0, -3.05]]}, {"site": "Se2", "mean": -2.46, "tensor": [[-2.83, 0, 0], [0, -2.27, 0.25], [0, 0.4, -2.26]]}]}, "structure": {"cell": {"a": 4.375, "b": 14.167, "c": 11.079}, "sites": [["Ag", "4c", 0, 0.4714, 0.25], ["Ba", "4c", 0, 0.7497, 0.25], ["La", "4a", 0, 0, 0], ["Se", "4c", 0, 0.0813, 0.25], ["Se", "8f", 0, 0.3591, 0.0605]], "relaxed_in": "r²SCAN+rVV10", "starting_structure": "a calculated one from the Alexandria database"}, "ground_state": {"method": "r²SCAN+rVV10", "program": "dft", "energy_above_hull_meV_per_atom": 0, "magnetic_order": "none"}, "notes_on_the_results": {"notes": ["Those differ slightly, which adds to the error of any difference between the runs, and can by itself fail a check.", "The field's first k-mesh was too coarse, so HSE06's response is from a finer one."]}, "run_times": {"this_property": ["HSE06 single point (12 atoms, 12 k-points): 17 s on 16 vCPUs (AMD EPYC).", "HSE06 DFPT permittivity and Born charges with their ground state (12 atoms, 12 k-points): 16 min on 16 vCPUs (AMD EPYC).", "r²SCAN DFPT permittivity and Born charges with their ground state (12 atoms, 12 k-points): 4.1 min on 4 vCPUs (AMD EPYC).", "r²SCAN DFPT permittivity and Born charges with their ground state (12 atoms, 40 k-points, further k-points of its own for the field's response): 41 s on 16 vCPUs (AMD EPYC).", "HSE06 DFPT permittivity and Born charges with their ground state (12 atoms, 81 k-points, further k-points of its own for the field's response): 2.8 min on 32 vCPUs (AMD EPYC).", "Together these used 6.3 vCPU-hours."]}}